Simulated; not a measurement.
{"formula": "LiVHP2O7", "space_group": "P-1", "property": "magnetic ground state among collinear orders", "method": {"name": "r²SCAN+U (U = 1 eV on V)", "program": "dft", "known_error": "On oxides and halides with a U in our tests, it told rightly whether a magnet has a net moment or is an antiferromagnet in 158 of 184, missed measured ordered moments by 0.3 μB on average, and gave an order to 10 of 11 that really have none. Its competing phases and elements may have used any of our builds. Put on one zero, their energies agreed within 0.13 meV per atom in nine of ten, but about one magnetic run in fifty ended in another state."}, "notes": ["The moments are spins alone, and a site's is that within a sphere whose radius is about 0.4 of its atom's shortest bond.", "In our tests on oxides, the gap in r²SCAN with a U missed measured ones by 0.5 eV on average, and was about as often too wide as too narrow."], "caution": "Some of these results are doubtful; see the notes after them.", "structure": {"cell": {"a": 6.385, "b": 6.492, "c": 6.543, "alpha": 69.18, "beta": 86.96, "gamma": 82.57}, "sites": [["Li", "2i", 0.0984, 0.2821, 0.1546], ["V", "2i", 0.3495, 0.403, 0.7203], ["H", "2i", 0.1592, 0.8435, 0.5035], ["P", "2i", 0.1542, 0.7218, 0.2379], ["P", "2i", 0.3968, 0.8602, 0.8216], ["O", "2i", 0.021, 0.381, 0.8248], ["O", "2i", 0.072, 0.8805, 0.3649], ["O", "2i", 0.2429, 0.887, 0.0222], ["O", "2i", 0.2706, 0.7324, 0.7234], ["O", "2i", 0.3266, 0.5493, 0.3664], ["O", "2i", 0.4126, 0.0949, 0.678], ["O", "2i", 0.3999, 0.2737, 0.0703]], "relaxed_in": "r²SCAN+U (U = 1 eV on V)", "starting_structure": "a calculated one from the Materials Project"}, "values": {"magnetic_order": "antiferromagnetic", "kind_of_order_is_decided_in_this_method": true, "net_moment_μB_per_formula_unit": 0.0, "site_moments_μB": {"V": [2.27, -2.27]}, "list_of_orders": [{"order": "the ground state's order (spins opposed in all of the V–V pairs at 3.36 Å, all at 4.83 Å, all at 5.19 Å and all at 5.38 Å)", "energy_meV_per_magnetic_atom": -5.0}, {"order": "spins opposed in all of the V–V pairs at 3.36 Å, all at 4.83 Å, none at 5.19 Å and all at 5.38 Å", "energy_meV_per_magnetic_atom": -4.6}, {"order": "spins opposed in all of the V–V pairs at 3.36 Å, none at 4.83 Å, all at 5.19 Å and all at 5.38 Å", "energy_meV_per_magnetic_atom": -4.6}, {"order": "spins opposed in all of the V–V pairs at 3.36 Å, none at 4.83 Å, all at 5.19 Å and none at 5.38 Å", "energy_meV_per_magnetic_atom": -4.5}, {"order": "parallel spins", "energy_meV_per_magnetic_atom": 0}]}, "ground_state": {"method": "r²SCAN+U", "program": "dft", "energy_above_hull_meV_per_atom": 49}, "notes_on_the_results": {"notes": ["By their coarse meshes of k-points, the list's energies can be several meV off.", "Spins are opposed in all of the V–V pairs at 3.32 Å. The spins form alternating (001) layers, 2.7 to 3.4 Å apart.", "This is the lowest state found from 17 collinear starts. The list's distances and energies, per V, are from rougher runs with fewer k-points, on the structure relaxed from parallel spins. With the two compared states relaxed and with the full k-points, this state lies 6.3 meV per V below parallel spins. The list leaves out further states, from −4.2 up."]}}